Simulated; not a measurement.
{"formula": "TlCdIBr2", "space_group": "P2_1/m", "property": "refractive index and optical absorption", "method": {"name": "r²SCAN with spin–orbit coupling, by independent particles, with the shift that would give HSE06's gap without the coupling, and without excitons, local fields or phonons", "program": "dft", "known_error": "In our tests it missed 15 measured gaps of compounds of Tl, Pb or Bi by 0.4 eV on average, mostly too low, and eight refractive indices were 4% too high."}, "notes": ["Each transition is smeared by 0.1 eV, which limits how well an onset is placed.", "In our tests on five halides of Tl or Pb, HSE06's gap with the coupling was 0.4 to 1.0 eV narrower than the measured one.", "The remaining notes are on the crystal's structure and ground state.", "Without spin–orbit coupling, the gap in r²SCAN+rVV10 of a halide of Tl or Pb is typically about 10% too narrow.", "With spin–orbit coupling a gap in r²SCAN+rVV10 is usually too narrow, so it needn't be nearer the real one than the gap without."], "caution": "The crystal's structure or ground state is in some doubt; see the notes after the results.", "structure": {"cell": {"a": 8.047, "b": 5.845, "c": 7.452, "beta": 81.6}, "sites": [["Tl", "2e", 0.1131, 0.25, 0.3085], ["Cd", "2e", 0.4517, 0.25, 0.8105], ["I", "2e", 0.1122, 0.25, 0.8067], ["Br", "2e", 0.5279, 0.25, 0.1478], ["Br", "2e", 0.7148, 0.25, 0.57]], "relaxed_in": "r²SCAN+rVV10", "starting_structure": "a calculated one from the Alexandria database"}, "values": {"refractive_index_at_long_wavelengths": 2.14, "electronic_permittivity": 4.58, "refractive_index_at_589_nm": 2.25, "refractive_index_at_589_nm_by_polarisation": {"along b": 2.22, "at 26° from c": 2.23, "at 18° from a": 2.29}, "birefringence_at_long_wavelengths": 0.059, "birefringence_at_589_nm": 0.072, "abbe_number": 14, "onset_of_direct_absorption_at_1_per_μm_eV": 3.64, "onset_above_band_gap_eV": 0.5, "onset_of_direct_absorption_at_10_per_μm_eV": 3.88, "direct_absorption_at_589_nm_per_μm": 0, "efficiency_of_an_ideal_solar_cell_0.5_μm_thick_by_direct_absorption_percent": 1.0}, "ground_state": {"method": "r²SCAN+rVV10", "program": "dft", "energy_above_hull_meV_per_atom": 58, "magnetic_order": "none"}, "notes_on_the_results": {"notes": ["Every transition is moved up by 0.46 eV, which without the coupling would make the least direct gap 3.45 eV, as in HSE06. The coupling narrows r²SCAN's least direct gap by 0.32 eV, to 2.67 eV, which the shift makes 3.13 eV. It narrows r²SCAN's band gap by 0.32 eV, and the same change turns the 3.45 eV in HSE06 into 3.13 eV.", "Direct absorption that is under 1 per μm, but can still matter in a thick piece, begins at the least direct gap of 3.13 eV.", "Some polarisation reaches 1 per μm at 3.55 eV, and at 3.71 eV all of them do, a spread of 0.16 eV. The first polarisation lies nearly perpendicular to the ab plane and the last along a, 82° apart.", "Up to 10 eV, the mean ε₂, smoothed by 0.1 eV, has a peak of 5.8 at 6.1 eV.", "Sunlight (AM1.5G) offers 1.2 mA/cm² above the band gap of 3.13 eV, of which a film 500 nm thick on a mirror, with no reflection at its front, absorbs 0.4. With only the radiative loss of a perfect absorber with that gap, a film's efficiency would be 1.0%.", "Without the coupling, by the same functional and shift, absorption would reach 1 per μm at 3.87 eV, which is 0.42 eV above its band gap of 3.45 eV; the spread between polarisations would be 0.27 eV; the index at 589 nm would be 2.21; the Abbe number would be 16.1; a film's efficiency would be 0.3%.", "The remaining notes are on the crystal's structure and ground state.", "The crystal's relaxation moved far from the starting structure.", "The crystal's strongest bonds, judged by their lengths, formed layers before its relaxation, and now form a three-dimensional network."]}, "run_times": {"this_property": ["r²SCAN single point, 2 runs (10 atoms): 9 s (24 k-points) and 25 s (120 k-points) on 4 vCPUs (Intel Xeon).", "r²SCAN single point with band energies (10 atoms, 24 k-points, bands at 85 k-points): 15 s on 16 vCPUs (Intel Xeon).", "r²SCAN single point with band energies, 2 runs (10 atoms, 24 k-points): 15 s (bands at 10 k-points) and 24 s (bands at 30 k-points) on 4 vCPUs (Intel Xeon).", "HSE06 single point with band energies (10 atoms, 24 k-points, bands at 7 k-points): 21 s on 16 vCPUs (Intel Xeon).", "r²SCAN+SOC single point with band energies (10 atoms, 24 k-points, with a search for the band edges over many further k-points): 16 s on 16 vCPUs (Intel Xeon).", "r²SCAN+SOC single point with independent-particle optics (10 atoms, 36 k-points, 972-point k-mesh for the optics, 248 bands): 8.3 min on 16 vCPUs (Intel Xeon).", "r²SCAN single point with independent-particle optics (10 atoms, 36 k-points, 972-point k-mesh for the optics, 124 bands): 64 s on 16 vCPUs (Intel Xeon).", "r²SCAN single point with independent-particle optics (10 atoms, 54 k-points, 124 bands, k·p interpolation between the k-points): 2.0 min on 4 vCPUs (Intel Xeon).", "Together these used 2.9 vCPU-hours."]}}